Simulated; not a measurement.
{"formula": "Eu2Cd2As3", "space_group": "C2/m", "property": "electric field gradients and quadrupole couplings", "method": {"name": "r²SCAN+rVV10", "program": "dft", "known_error": "In our tests on 74 crystals, none a known magnet or with a U, 83 quadrupole couplings lay typically 10% from the measured ones, but small ones can be far off, and in four salts with nearly degenerate d orbitals Fe's Mössbauer splittings were mostly 1.6 to 3 times too large."}, "notes": ["The gradients are for atoms at rest. Vzz is the tensor's principal value of largest size. A coupling is the size of eQVzz/h, for the isotope's tabulated quadrupole moment Q (Stone, IAEA, INDC(NDS)-0833, 2021). A site's number counts its element's sites in the structure's order.", "Spin–orbit coupling is left out, which can move the gradients at and beside Eu. In our tests it moved some heavy elements' by next to nothing, and Bi's in Bi₂Se₃ by over half.", "We haven't compared a gradient at Eu with measurement, so the known error doesn't cover it.", "The gradients are those of the magnetic state, whose order, uneven filling of the orbitals or slight distortion can give a site a gradient or an asymmetry that the structure's symmetry forbids. Where it makes a site's atoms differ, the largest is given. An NQR line leaves out the hyperfine field of that order, which would split it.", "The remaining notes are on the crystal's structure and ground state.", "r²SCAN can make the volume of a compound of divalent Eu 5% too small."], "caution": "The crystal's structure or ground state is in some doubt; see the notes after the results.", "values": {"sites": {"Eu1": {"Vzz_1e21_V_per_m2": 4.36, "asymmetry": 0.19, "isotope": "151Eu", "quadrupole_coupling_size_MHz": 95.3, "highest_NQR_line_MHz": 28.4}, "Eu2": {"Vzz_1e21_V_per_m2": -4.06, "asymmetry": 0.51, "isotope": "151Eu", "quadrupole_coupling_size_MHz": 88.7, "highest_NQR_line_MHz": 25.5}, "Cd1": {"Vzz_1e21_V_per_m2": 6.87, "asymmetry": 0.11}, "Cd2": {"Vzz_1e21_V_per_m2": 2.94, "asymmetry": 0.65}, "As1": {"Vzz_1e21_V_per_m2": 2.94, "asymmetry": 0.35, "Vzz_axis": "at 40° to its shortest bond (to Cd)", "isotope": "75As", "quadrupole_coupling_size_MHz": 22.1, "highest_NQR_line_MHz": 11.3}, "As2": {"Vzz_1e21_V_per_m2": -8.58, "asymmetry": 0.11, "Vzz_axis": "at 69° to its shortest bond (to Cd)", "isotope": "75As", "quadrupole_coupling_size_MHz": 64.5, "highest_NQR_line_MHz": 32.3}, "As3": {"Vzz_1e21_V_per_m2": 23.6, "asymmetry": 0.66, "Vzz_axis": "towards a neighbouring As", "isotope": "75As", "quadrupole_coupling_size_MHz": 177, "highest_NQR_line_MHz": 94.9}}}, "structure": {"cell": {"a": 16.051, "b": 4.386, "c": 12.2, "beta": 126.2}, "sites": [["Eu", "4i", 0.1041, 0, 0.4519], ["Eu", "4i", 0.23, 0, 0.8274], ["Cd", "4i", 0.0918, 0, 0.1606], ["Cd", "4i", 0.4517, 0, 0.1836], ["As", "4i", 0.1293, 0, 0.9744], ["As", "4i", 0.3378, 0, 0.6798], ["As", "4i", 0.4167, 0, 0.3791]], "relaxed_in": "r²SCAN+rVV10", "starting_structure": "a measured one from the Crystallography Open Database"}, "ground_state": {"method": "r²SCAN+rVV10", "program": "dft", "energy_above_hull_meV_per_atom": 6, "magnetic_order": "ferromagnetic", "kind_of_order_is_decided_in_this_method": false}, "notes_on_the_results": {"notes": ["By Löwdin's projections, As1's p orbital along the axis of Vzz holds 1.41 electrons, and the two across it 1.46 each on average; As2's p orbital along the axis of Vzz holds 1.45 electrons, and the two across it 1.40 each on average; As3's p orbital along the axis of Vzz holds 1.01 electrons, and the two across it 1.40 each on average. These counts move charge from anions to cations, so they compare only between sites with like neighbours, and to about 0.03 electron. In our tests such counts followed large changes of a gradient, but not always those of about 10%.", "At Eu1, Eu2, Cd1 and Cd2, a coarser mesh of k-points may change the gradient by up to a quarter, or by 0.04 × 10²¹ V/m² where it is small.", "The remaining notes are on the crystal's structure and ground state.", "The magnetic order is undecided, since the lowest states are too close to rank with confidence.", "r²SCAN puts europium's filled 4f states too high, which often closes a gap, and then makes its magnetic order unreliable. In that functional the crystal's electrons nearly fill whole bands, so the real one may well be a semiconductor.", "r²SCAN+rVV10 can choose the wrong magnetic order in a metal."]}, "run_times": {"this_property": ["r²SCAN+rVV10 single point with electric field gradients, 2 runs (14 atoms, spin-polarised): 1.8 min (300 k-points) and 2.6 min (540 k-points) on 16 vCPUs (AMD EPYC).", "r²SCAN+rVV10 single point (14 atoms, 320 k-points, spin-polarised): 2.1 min on 16 vCPUs (AMD EPYC).", "Together these used 1.7 vCPU-hours."]}}